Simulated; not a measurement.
{"formula": "Hf2N2S", "space_group": "P-3m1", "property": "point defect", "of": {"defect": "C on N's site"}, "method": {"name": "r²SCAN supercell at one k-point, searched from several starting structures in PBEsol, relaxed in VASP, given its energies by single points in our DFT code, corrected for its size, and set against HSE06's band edges", "program": "VASP 6.6.1 for the supercells' structures, with our DFT code for their energies, our DFT code for the band edges and the permittivity, and pydefect 0.10.1 for the correction", "known_error": "Twenty-four acceptors' levels were 0.26 eV from measured ones on average, and mostly too deep; formation energies were 0.5 eV off for Schottky and Frenkel pairs, nearly all in halides, and a like calculation of neutral oxygen vacancies was 0.8 eV off. All those tests but the oxygen vacancies' had VASP's energies for the supercells, and not our DFT code's. The cells weren't relaxed again in our DFT code, which would usually change the energies only slightly."}, "notes": ["Charges from +3 to −1 were calculated, in a supercell of 60 atoms whose images lie 9.6 Å apart. There, at one mean-value k-point, away from Γ, VASP relaxed 15 defect structures with PBEsol, and then, with r²SCAN, the best at each charge that the defect held. A relaxation stops, often at its first step in the second functional, once it is predicted to gain under 4 meV more in the first or 8 meV in the second, and that gain is counted. One that runs out of steps may have up to 50 meV left. The size correction (after Kumagai and Oba) uses a static permittivity of 21 to 25 by axis.", "N₂ is taken as no richer than at 1000 K and 1 bar, and all else is at 0 K.", "The remaining notes are on the crystal's structure and ground state.", "A real form can lie above another if it is made at high pressure or temperature. DFT can also misrank two forms, as r²SCAN puts rutile above anatase, and hcp Co above bcc.", "The gap in r²SCAN is typically 20 to 30% too narrow, by our tests."], "caution": "Some of these results are doubtful; see the notes after them.", "values": {"host_band_gap_eV": 1.76, "stable_charges": null, "transition_levels": [{"charges": "+2/0", "above_valence_band_eV": null, "below_conduction_band_eV": null}, {"charges": "0/-1", "above_valence_band_eV": null, "below_conduction_band_eV": null}], "formation_energy_with_fermi_level_at_valence_band_top_eV": {"+3": null, "+2": null, "+1": null, "0": 2.19, "-1": 2.61}, "formation_energy_with_fermi_level_in_mid_gap_eV": 1.73, "growth_for_these_energies": {"favours_the_defect": "most", "chemical_potentials_from_elements_at_0_K_eV": {"C": 0.0, "N": -1.94}, "in_equilibrium_with": ["elemental C", "solid HfS₂ from the Materials Project", "solid Hf₅C₄N from Alexandria"]}, "unpaired_electrons": {"+2": null, "0": 1, "-1": 0}}, "structure": {"cell": {"a": 3.579, "c": 6.418}, "sites": [["Hf", "2d", "1/3", "2/3", 0.2966], ["N", "2d", "1/3", "2/3", 0.6342], ["S", "1a", 0, 0, 0]], "relaxed_in": "r²SCAN", "starting_structure": "a calculated one from the Materials Project"}, "ground_state": {"method": "r²SCAN", "program": "our DFT code", "energy_above_hull_meV_per_atom": 15, "magnetic_order": "none"}, "notes_on_the_results": {"notes": ["Aligned by the mean electrostatic potential, HSE06's valence-band top lies 0.36 eV below r²SCAN's, and its conduction-band bottom 0.21 eV above r²SCAN's, whose gap is 1.20 eV with the supercell's settings. These values leave out spin–orbit coupling, which hardly changes the ground state's gap. Unless it is said below, a deep level stays put while those edges move, so its depth changes by that edge's shift.", "The formation energies and levels are from single points in our DFT code with r²SCAN, at the same k-point, on the structures that VASP relaxed: the perfect cell's and the defect's at charges of +3, +2, +1, 0 and −1, and also as the trapped hole distorts it. The elements' energies are our DFT code's too, as the chemical potentials are. The structures, the spins, the orbitals that decide which states count and the relaxation that follows a capture are VASP's. So are r²SCAN's own gap and band edges above.", "A charge between +2 and 0 may be stable too.", "At a charge of −1, it has 4 Hf at 2.12 Å, where N had 4 Hf at 2.11 to 2.17 Å. At a charge of 0, with one unpaired electron and 36% of the atoms' spin on one C, it has 4 Hf at 2.16 to 2.23 Å, where N had 4 Hf at 2.11 to 2.17 Å. At a charge of +2, with one unpaired electron and 54% of the atoms' spin on one C and one N, it has 1 N at 1.44 Å and 2 Hf at 2.14 to 2.21 Å, where N had 4 Hf at 2.11 to 2.17 Å (of which 2 Hf are now 2.41 to 2.49 Å away), and lies 0.7 Å off the site.", "The following capture's numbers are only for information, and aren't settled, since its level may in truth be shallow. At a charge of 0 the defect can capture an electron from the conduction-band bottom, which frees 1.35 eV. The atoms then move, by 1.6 amu^½ Å in mass-weighted distance, and give 0.43 eV to phonons, so the emission peaks at 0.91 eV. Of that relaxation, 0.16 eV is the correction for the cell's size, mostly for the ions' polarisation beyond it. The motion and its forces are only those within the cell. By the forces that set off that motion, the phonons' mean energy is 51 meV, and so the Huang–Rhys factor is 8.6. That makes the band 0.35 eV wide at half its height in the cold, and 0.40 eV at 300 K. The two states' parabolas cross 0.48 eV up, which is the classical barrier to capture without light. Any error in HSE06's gap passes into these energies.", "At a charge of +3, where it isn't stable, the last carriers may be the band's own, which only so small a cell holds near the defect. Only the nearest neighbours are listed, so longer bonds may be left out.", "With two or more holes, this defect may have a lower structure than the search found, since the atoms around it can then bond or move in more ways than were tried. So the values that this is likeliest to change aren't given, and the others are for the structures that were found.", "The remaining notes are on the crystal's structure and ground state.", "The crystal lies 15 meV per atom above another structure of this formula, one built by analogy with a form of Zr₂N₂S, in space group P6_3/mmc."]}, "run_times": {"this_property": ["Our DFT code, r²SCAN single point (5 atoms, 196 k-points): 5 s on 4 vCPUs (AMD EPYC).", "Our DFT code, HSE06 single point (5 atoms, 243 k-points): 13 s on 16 vCPUs (AMD EPYC).", "Our DFT code, r²SCAN single point with band energies (5 atoms, 320 k-points, bands at 4 k-points): 5 s on 4 vCPUs (AMD EPYC).", "Our DFT code, r²SCAN DFPT Γ-point phonons, permittivity and Born charges with their ground state (5 atoms, 243 k-points, further k-points of its own for the field's response): 32 s on 4 vCPUs (AMD EPYC).", "pydefect, finite-size charge corrections, 25 runs: 2 to 5 s each on 4 vCPUs, summing to 65 s.", "Our DFT code, r²SCAN single point, 7 runs (60 atoms, 1 k-point): from 39 s (charged cell) to 1.7 min (spin-polarised) on 4 vCPUs (Intel Xeon), summing to 7.6 min.", "Our DFT code, r²SCAN single point with band energies (5 atoms, 320 k-points, bands at 22 k-points): 9 s on 4 vCPUs (Intel Xeon).", "Its runs, timed or not, include those on the perfect crystal, and any on an element, but not those behind its hull of competing phases."]}}